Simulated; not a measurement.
{"formula": "Sr2BiNbO6", "space_group": "Pn-3", "property": "spin–orbit splittings at the band edges", "method": {"name": "r²SCAN with spin–orbit coupling", "program": "dft", "known_error": "In our tests on 11 semiconductors with no atom heavier than tellurium, r²SCAN's split-off energies were typically 5% under the measured ones (in Carrier and Wei, arXiv:cond-mat/0403409), while its gaps are usually too narrow, and its spin splittings have had only one test against measurement (Sakano et al., arXiv:1205.3005)."}, "notes": ["The bands, and so the gap, were made self-consistent with spin–orbit coupling, with no atom moved.", "The crystal has an inversion, which with time reversal keeps every level twofold, so no band's spins are split.", "The remaining notes are on the crystal's structure and ground state.", "With spin–orbit coupling a gap in r²SCAN is usually too narrow, so it needn't be nearer the real one than the gap without."], "caution": "The crystal's structure or ground state is in some doubt; see the notes after the results.", "structure": {"origin_choice": 2, "cell": {"a": 8.419}, "sites": [["Sr", "2a", 0.25, 0.25, 0.25], ["Sr", "6d", 0.25, 0.75, 0.75], ["Bi", "4b", 0, 0, 0], ["Nb", "4c", 0.5, 0.5, 0.5], ["O", "24h", 0.0364, 0.5449, 0.7703]], "relaxed_in": "r²SCAN", "starting_structure": "a calculated one from the Materials Project"}, "values": {"r²SCAN_gap_without_the_coupling_eV": 2.48, "r²SCAN_gap_with_the_coupling_eV": 1.98, "valence_top_at": "R", "conduction_bottom_at": "R", "valence_spin_splitting_meV": 0, "valence_spin_splitting_coefficient_α_eV_Å": 0, "conduction_spin_splitting_meV": 0, "conduction_spin_splitting_coefficient_α_eV_Å": 0}, "ground_state": {"method": "r²SCAN", "program": "dft", "energy_above_hull_meV_per_atom": 78, "magnetic_order": "none"}, "notes_on_the_results": {"notes": ["Without the coupling, neither edge is a threefold level that lies clear of the other bands, so no split-off energy is given.", "The remaining notes are on the crystal's structure and ground state.", "The ground state's band edges weren't searched for again with spin–orbit coupling, so its gap with that may be too wide.", "Without spin–orbit coupling, a wide gap in r²SCAN of an oxide of Bi is typically within about 10% of the measured edge of absorption."]}, "run_times": {"this_property": ["r²SCAN+SOC single point with band energies (40 atoms, 3×3×3 k-mesh, with a search for the band edges over many further k-points): 41 s on 16 vCPUs (Intel Xeon)."]}}